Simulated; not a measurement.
{"material": "amorphous SiO₂/largely crystalline HfO₂ with an oxide layer of 75% Sc and 25% La", "family": "dipole layers between amorphous silica and largely crystalline hafnia", "design": {"dopant": "La", "codopant": "Sc", "share": 75}, "added_cations_1e14_per_cm2": {"La": 1.81, "Sc": 5.44}, "method": "Learned potentials made this structure. NEP89 quenched the two films, and PET-MAD relaxed them, and then, with every mass set to 25 u, melted the middle of the stack at 5000 K, held it at 3200 K for 4.5 ps, cooled it to 1400 K in 9 ps and then to 100 K, and relaxed it. r²SCAN at 500 eV (PAW, Γ point, dipole correction) then relaxed it for up to 12 steps, towards 0.12 eV/Å. Atoms tagged 0 stayed where the potentials put them, and those tagged 2 moved as one body. The undoped stacks' and crystalline oxides' values were calculated beforehand in the DFT code, with the same PAW files. A threshold shift is the vacuum step of a blank, which is the same stack with a layer of HfO₂, less this stack's.", "check_against_measurements": "This method missed its check: for six elements, differences between mean shifts were 0.32 V off, where 0.25 was allowed and predicting no change gives 0.44. That supports a large change's direction, and not its size. The other quantities are unchecked. Measured with Sc alone, in other stacks: −0.05 V for a whole film of its oxide, with fixed charge taken out (Adachi et al., ECS Transactions 11(4), 157, 2007).", "limits": "There is no silicon channel, gate metal or fixed charge, and the layer was put at the interface by hand. The potentials have no explicit long-range electrostatics. PET-MAD's energies favour large dipoles more than r²SCAN's do, so it probably exaggerates differences between layers. The slab's free faces can set its gap. The melt's height is fixed by an assumed volume for each oxide, which the added thickness mostly repeats.", "note": "This is one small glass. Its step scatters from glass to glass by 0.6 to 1.2 V, depending on the layer, so only the mean of many is a prediction. A state's shares are as the DFT code divides it among the atoms, and another division would give other shares.", "zero_of_the_shifts": "The blank only adds HfO₂ to HfO₂, which should shift nothing, yet its vacuum step lies 0.26 ± 0.05 V from that of the stack with no layer, for an unknown cause. So the zero of these shifts is unsure by about that much, and those from the blank were mostly more negative than the measured ones.", "threshold_shift_of_all_cells_V": {"mean": -0.344, "standard_error": 0.061, "cells": 128, "mean_from_the_stack_with_no_layer": -0.079}, "r2SCAN": {"vacuum_step_hafnia_less_silica_eV": -1.754, "slab_gap_eV": 4.24, "highest_filled_state_shares": {"O": 0.96, "Si": 0.03, "Hf": 0.0, "Sc": 0.0, "La": 0.01}, "lowest_empty_state_shares": {"O": 0.43, "Si": 0.02, "Hf": 0.07, "Sc": 0.39, "La": 0.1}, "threshold_shift_V": -0.169, "largest_force_left_eV_per_angstrom": 0.111, "dopants": {"La": {"effective_coordination_number": 4.37, "oxygen_bond_angstrom": 2.366, "share_of_its_oxygens_on_Si": 0.6, "share_of_its_oxygens_on_Hf": 0.5}, "Sc": {"effective_coordination_number": 4.79, "oxygen_bond_angstrom": 2.063, "share_of_its_oxygens_on_Si": 0.35, "share_of_its_oxygens_on_Hf": 0.7}}, "Si_O_Si_bridges": 42, "oxygens_on_one_Si": 12, "O_O_bonds": 0}, "structure_from_the_learned_potentials": {"cell_angstrom": [10.5, 10.5, 29.0], "elements": "O O O O O Si O Si O O O O Si O Si O Si O Si O O O O Si O Si Si Si O Si O O O Si O Si Si O Si Si O O Si O O Si O Si O O O O O O O Si Si O O O O Si O O O O O O Si O O Si O O O O Hf O Hf Hf Hf Hf O O O O O O O Hf O O O O O O Hf O Hf Hf O O O O O O Hf O O O O Hf O Hf O O O Hf O Hf O O O O Hf O O O O O Hf Hf Hf O O Hf Hf O O Hf O Hf Hf Hf O O O O O O Sc O Sc Sc Sc Sc Sc O O O O La O La", "tags": "11101000101010011001111111101001000111111101001000110011101000000100001011211122222121222121112122121111212211212121222222112212221211111211211211111111111111111111", "positions_angstrom": [[3.565, 2.13, 10.04], [2.286, 7.706, 9.978], [9.276, 0.883, 16.018], [7.817, 4.798, 8.138], [9.75, 5.028, 10.059], [1.522, 1.25, 6.387], [5.402, 3.393, 7.881], [4.64, 0.647, 6.518], [0.436, 10.31, 11.042], [2.52, 8.545, 5.567], [4.159, 4.855, 9.922], [1.077, 5.396, 6.868], [4.285, 0.715, 9.576], [9.558, 6.74, 8.099], [8.636, 4.002, 6.982], [9.378, 0.91, 9.146], [2.952, 7.847, 11.423], [3.071, 0.876, 6.273], [10.462, 2.067, 8.741], [4.439, 8.367, 11.256], [2.156, 8.894, 12.442], [3.871, 3.581, 12.226], [2.284, 1.314, 12.17], [8.113, 8.021, 11.077], [9.929, 3.73, 12.425], [1.371, 10.42, 12.332], [5.44, 9.525, 11.829], [1.106, 8.886, 6.285], [2.439, 0.944, 16.062], [4.436, 5.568, 5.886], [0.708, 10.421, 5.824], [0.312, 2.628, 10.158], [4.964, 9.688, 5.885], [10.241, 6.297, 6.68], [1.336, 2.779, 5.782], [7.971, 10.348, 16.194], [4.085, 5.061, 11.535], [8.762, 9.172, 10.155], [2.77, 2.678, 11.387], [9.373, 0.11, 10.559], [3.019, 6.311, 12.031], [7.748, 6.774, 10.05], [2.011, 4.146, 6.414], [9.07, 7.59, 12.287], [1.316, 8.785, 7.911], [4.153, 4.334, 8.366], [1.763, 4.015, 11.251], [5.995, 3.208, 6.357], [0.04, 7.7, 5.902], [4.352, 5.691, 7.507], [0.668, 10.491, 17.863], [8.26, 9.144, 15.185], [7.597, 3.036, 6.251], [9.241, 5.176, 6.012], [3.042, 10.167, 9.528], [0.098, 4.0, 11.002], [5.765, 5.689, 13.757], [9.753, 3.099, 7.723], [6.826, 8.718, 11.783], [5.626, 4.54, 5.492], [3.855, 8.33, 7.806], [4.02, 8.399, 6.176], [4.667, 7.1, 5.44], [5.421, 1.825, 5.753], [1.115, 1.322, 7.932], [5.326, 0.247, 10.728], [2.792, 3.655, 7.767], [5.012, 0.698, 8.103], [2.661, 8.774, 8.828], [3.067, 4.83, 5.372], [4.389, 6.402, 14.342], [8.626, 5.834, 9.068], [4.195, 2.581, 17.795], [5.85, 2.856, 19.71], [2.366, 1.913, 23.626], [4.073, 7.8, 17.939], [4.072, 9.243, 19.5], [2.34, 5.852, 16.023], [7.615, 8.311, 23.2], [2.364, 5.725, 22.104], [0.615, 8.312, 23.202], [0.616, 3.06, 23.202], [7.616, 6.838, 21.812], [9.411, 8.136, 19.839], [0.614, 9.562, 21.617], [9.167, 3.924, 15.337], [0.616, 1.589, 21.812], [5.866, 7.166, 23.626], [0.616, 4.312, 21.619], [5.8, 6.673, 18.418], [9.363, 9.605, 23.573], [2.259, 8.797, 15.335], [2.401, 2.889, 19.651], [0.612, 7.79, 17.945], [9.364, 1.913, 23.625], [7.656, 2.316, 18.014], [4.116, 8.311, 23.203], [7.614, 1.588, 21.811], [5.84, 1.396, 18.208], [5.864, 5.724, 22.104], [5.854, 4.313, 14.721], [9.429, 2.838, 19.736], [5.86, 5.378, 19.972], [7.626, 5.013, 17.934], [2.365, 7.164, 23.628], [2.386, 0.195, 19.866], [5.864, 0.475, 22.101], [9.365, 7.164, 23.627], [7.548, 7.627, 18.19], [5.787, 8.189, 19.851], [4.113, 4.31, 21.62], [0.612, 9.21, 19.494], [7.614, 9.562, 21.616], [2.287, 6.656, 18.241], [4.113, 9.561, 21.618], [5.989, 0.193, 19.827], [2.362, 9.606, 23.576], [2.364, 0.476, 22.102], [0.615, 6.839, 21.813], [9.365, 0.476, 22.1], [5.865, 1.915, 23.626], [5.864, 4.356, 23.578], [9.425, 0.193, 19.932], [9.356, 5.36, 19.958], [7.615, 3.06, 23.202], [4.115, 1.588, 21.813], [2.281, 5.447, 19.912], [4.115, 6.837, 21.816], [7.613, 4.312, 21.619], [2.362, 4.355, 23.579], [7.671, 3.871, 19.555], [9.365, 5.725, 22.103], [7.66, 9.131, 19.565], [0.657, 2.539, 17.894], [5.87, 6.166, 16.473], [2.409, 1.401, 18.135], [4.124, 3.938, 19.535], [9.364, 4.354, 23.575], [2.356, 8.128, 19.746], [9.486, 1.377, 18.25], [5.865, 9.606, 23.575], [0.613, 4.002, 19.481], [7.595, 5.058, 15.899], [4.115, 3.06, 23.203], [7.242, 6.286, 14.128], [0.538, 5.259, 17.881], [5.528, 5.504, 12.165], [0.566, 0.176, 13.73], [8.677, 0.875, 11.803], [9.068, 6.425, 16.166], [9.352, 6.671, 18.355], [6.452, 0.51, 16.191], [0.186, 5.261, 15.801], [4.292, 5.102, 16.002], [2.29, 7.088, 14.37], [8.943, 7.49, 14.202], [0.93, 10.273, 15.744], [0.387, 6.615, 14.318], [4.182, 0.031, 17.914], [4.029, 5.256, 18.028], [8.11, 10.159, 17.837], [4.303, 9.983, 15.446], [5.018, 9.97, 13.314], [9.249, 1.989, 13.626]]}, "structure_after_r2SCAN": {"cell_angstrom": [10.5, 10.5, 29.0], "elements": "O O O O O Si O Si O O O O Si O Si O Si O Si O O O O Si O Si Si Si O Si O O O Si O Si Si O Si Si O O Si O O Si O Si O O O O O O O Si Si O O O O Si O O O O O O Si O O Si O O O O Hf O Hf Hf Hf Hf O O O O O O O Hf O O O O O O Hf O Hf Hf O O O O O O Hf O O O O Hf O Hf O O O Hf O Hf O O O O Hf O O O O O Hf Hf Hf O O Hf Hf O O Hf O Hf Hf Hf O O O O O O Sc O Sc Sc Sc Sc Sc O O O O La O La", "tags": "11101000101010011001111111101001000111111101001000110011101000000100001011211122222121222121112122121111212211212121222222112212221211111211211211111111111111111111", "positions_angstrom": [[3.644, 2.134, 10.022], [2.346, 7.651, 9.943], [9.546, 0.674, 15.909], [7.817, 4.798, 8.138], [9.753, 5.023, 10.051], [1.522, 1.25, 6.387], [5.402, 3.393, 7.881], [4.64, 0.647, 6.518], [0.497, 10.277, 10.94], [2.52, 8.545, 5.567], [4.184, 4.849, 9.909], [1.077, 5.396, 6.868], [4.32, 0.698, 9.575], [9.558, 6.74, 8.099], [8.636, 4.002, 6.982], [9.381, 0.897, 9.091], [3.071, 7.835, 11.351], [3.071, 0.876, 6.273], [10.462, 2.067, 8.741], [4.574, 8.296, 11.148], [2.297, 8.929, 12.307], [3.887, 3.597, 12.221], [2.302, 1.338, 12.084], [8.206, 8.004, 11.019], [10.02, 3.728, 12.425], [1.464, 10.399, 12.21], [5.548, 9.47, 11.744], [1.106, 8.886, 6.285], [2.738, 0.691, 15.943], [4.436, 5.568, 5.886], [0.708, 10.421, 5.824], [0.274, 2.601, 10.176], [4.964, 9.688, 5.885], [10.241, 6.297, 6.68], [1.336, 2.779, 5.782], [8.265, 10.118, 16.067], [4.191, 5.048, 11.511], [8.812, 9.13, 10.045], [2.811, 2.702, 11.332], [9.427, 0.057, 10.474], [3.155, 6.315, 12.028], [7.741, 6.757, 10.046], [2.011, 4.146, 6.414], [9.263, 7.572, 12.139], [1.316, 8.785, 7.911], [4.153, 4.334, 8.366], [1.801, 4.02, 11.141], [5.995, 3.208, 6.357], [0.04, 7.7, 5.902], [4.352, 5.691, 7.507], [0.969, 10.204, 17.708], [8.582, 8.92, 15.064], [7.597, 3.036, 6.251], [9.241, 5.176, 6.012], [3.065, 10.152, 9.556], [0.129, 4.005, 10.978], [6.031, 5.591, 13.607], [9.753, 3.099, 7.723], [6.954, 8.699, 11.778], [5.626, 4.54, 5.492], [3.855, 8.33, 7.806], [4.02, 8.399, 6.176], [4.667, 7.1, 5.44], [5.421, 1.825, 5.753], [1.115, 1.322, 7.932], [5.406, 0.21, 10.675], [2.792, 3.655, 7.767], [5.012, 0.698, 8.103], [2.661, 8.774, 8.828], [3.067, 4.83, 5.372], [4.687, 6.327, 14.235], [8.626, 5.834, 9.068], [4.51, 2.28, 17.678], [6.163, 2.554, 19.578], [2.695, 1.575, 23.468], [4.369, 7.519, 17.77], [4.376, 8.929, 19.349], [2.624, 5.632, 15.852], [7.945, 7.972, 23.041], [2.693, 5.386, 21.946], [0.944, 7.973, 23.044], [0.945, 2.722, 23.043], [7.945, 6.499, 21.653], [9.729, 7.831, 19.684], [0.944, 9.224, 21.459], [9.427, 3.713, 15.249], [0.945, 1.251, 21.653], [6.196, 6.827, 23.467], [0.945, 3.974, 21.461], [6.115, 6.384, 18.281], [9.692, 9.266, 23.414], [2.463, 8.592, 15.179], [2.717, 2.584, 19.509], [0.928, 7.498, 17.791], [9.694, 1.575, 23.467], [7.968, 2.038, 17.894], [4.445, 7.972, 23.044], [7.944, 1.25, 21.653], [6.158, 1.106, 18.089], [6.194, 5.386, 21.945], [6.106, 4.186, 14.529], [9.747, 2.543, 19.594], [6.178, 5.064, 19.817], [7.889, 4.746, 17.766], [2.694, 6.826, 23.469], [2.695, -0.128, 19.718], [6.193, 0.137, 21.943], [9.694, 6.825, 23.469], [7.862, 7.341, 18.048], [6.09, 7.88, 19.699], [4.442, 3.972, 21.462], [0.924, 8.907, 19.332], [7.944, 9.223, 21.457], [2.593, 6.364, 18.09], [4.442, 9.222, 21.46], [6.322, -0.118, 19.689], [2.692, 9.267, 23.417], [2.694, 0.137, 21.944], [0.945, 6.5, 21.654], [9.694, 0.137, 21.942], [6.194, 1.576, 23.468], [6.194, 4.018, 23.419], [9.747, -0.121, 19.783], [9.671, 5.051, 19.792], [7.944, 2.722, 23.044], [4.444, 1.25, 21.654], [2.609, 5.132, 19.746], [4.444, 6.498, 21.657], [7.942, 3.973, 21.46], [2.691, 4.017, 23.42], [7.982, 3.58, 19.388], [9.695, 5.386, 21.944], [7.974, 8.83, 19.41], [0.971, 2.248, 17.753], [6.179, 6.0, 16.311], [2.724, 1.111, 18.007], [4.438, 3.64, 19.365], [9.694, 4.015, 23.417], [2.667, 7.81, 19.598], [9.8, 1.094, 18.121], [6.195, 9.268, 23.416], [0.929, 3.702, 19.315], [7.872, 4.898, 15.742], [4.444, 2.721, 23.045], [7.526, 6.139, 13.945], [0.846, 4.965, 17.707], [5.689, 5.42, 12.035], [0.692, 0.085, 13.631], [8.722, 0.776, 11.732], [9.359, 6.212, 16.008], [9.667, 6.386, 18.208], [6.748, 0.264, 16.053], [0.465, 5.036, 15.633], [4.584, 4.951, 15.824], [2.543, 6.884, 14.234], [9.251, 7.305, 14.04], [1.177, 10.081, 15.592], [0.648, 6.394, 14.141], [4.497, -0.251, 17.798], [4.354, 4.97, 17.849], [8.405, 9.888, 17.698], [4.559, 9.695, 15.371], [5.107, 9.909, 13.218], [9.375, 1.873, 13.534]]}, "run_times": ["melt and quench of 2 cells with the learned potential PET-MAD, 64 runs (164 atoms): 1,986 to 5,424 s each on 4 vCPUs (AMD EPYC, Intel Xeon).", "r²SCAN relaxation, 128 runs (164 atoms): 110 to 802 s each on 16 vCPUs (AMD EPYC, Intel Xeon).", "HSE06 single point, 4 runs (164 atoms): 373 to 626 s each on 16 vCPUs (AMD EPYC, Intel Xeon)."]}